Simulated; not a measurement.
{"formula": "C5H10", "space_group": "P2_1/c", "property": "spin–orbit splittings at the band edges", "method": {"name": "r²SCAN with spin–orbit coupling", "program": "dft", "known_error": "In our tests on 11 semiconductors with no atom heavier than tellurium, r²SCAN's split-off energies were typically 5% under the measured ones (in Carrier and Wei, arXiv:cond-mat/0403409), while its gaps are usually too narrow, and its spin splittings have had only one test against measurement (Sakano et al., arXiv:1205.3005)."}, "notes": ["The bands, and so the gap, were made self-consistent with spin–orbit coupling, with no atom moved.", "The crystal has an inversion, which with time reversal keeps every level twofold, so no band's spins are split.", "Coordinates of k are in the reciprocal axes of the conventional cell.", "The remaining notes are on the crystal's structure and ground state.", "In a crystal of molecules, the gap in r²SCAN+rVV10 was typically 35 to 45% narrower than by G₀W₀ in our tests."], "caution": "The crystal's structure or ground state is in some doubt; see the notes after the results.", "structure": {"cell": {"a": 9.385, "b": 5.19, "c": 9.784, "beta": 114.27}, "sites": [["C", "4e", 0.1431, 0.1387, 0.3384], ["C", "4e", 0.1678, 0.1339, 0.1932], ["C", "4e", 0.2432, 0.5864, 0.9337], ["C", "4e", 0.337, 0.044, 0.2455], ["C", "4e", 0.3464, 0.6758, 0.8536], ["H", "4e", 0.0201, 0.1223, 0.3185], ["H", "4e", 0.0905, 0.5093, 0.6159], ["H", "4e", 0.1438, 0.1812, 0.6348], ["H", "4e", 0.1698, 0.7431, 0.9426], ["H", "4e", 0.1853, 0.1781, 0.8964], ["H", "4e", 0.315, 0.5231, 0.0481], ["H", "4e", 0.2978, 0.6493, 0.2885], ["H", "4e", 0.3676, 0.5162, 0.654], ["H", "4e", 0.4165, 0.2007, 0.3055], ["H", "4e", 0.4659, 0.7211, 0.9317]], "relaxed_in": "r²SCAN+rVV10", "starting_structure": "a measured one from the Crystallography Open Database"}, "values": {"r²SCAN_gap_without_the_coupling_eV": 7.17, "r²SCAN_gap_with_the_coupling_eV": 7.17, "valence_top_at": "near k = (0.5, 0.33, 0)", "conduction_bottom_at": "Γ", "valence_spin_splitting_meV": 0, "valence_spin_splitting_coefficient_α_eV_Å": 0, "conduction_spin_splitting_meV": 0, "conduction_spin_splitting_coefficient_α_eV_Å": 0}, "ground_state": {"method": "r²SCAN+rVV10", "program": "dft", "energy_above_hull_meV_per_atom": 54, "magnetic_order": "none"}, "notes_on_the_results": {"notes": ["Without the coupling, neither edge is a threefold level that lies clear of the other bands, so no split-off energy is given.", "The remaining notes are on the crystal's structure and ground state.", "Its volume ends 8% smaller than in the measured structure from which it began. The calculation leaves out thermal and zero-point expansion.", "Another structure of this formula, one from the Materials Project in space group Pnma, whose strongest bonds, judged by their lengths, form chains, lies 23 meV per atom below the crystal.", "Another structure of this formula, a measured one (COD 2208541) in space group P2_1/c too, made of separate C₆H₁₂ molecules, lies 6 meV per atom below the crystal."]}, "run_times": {"this_property": ["r²SCAN single point, 2 runs (60 atoms): 8 s (24 k-points) and 21 s (100 k-points) on 16 vCPUs (Intel Xeon).", "r²SCAN single point with band energies, 3 runs (60 atoms, 24 k-points): from 11 s (bands at 25 k-points) to 14 s (bands at 73 k-points) on 16 vCPUs (Intel Xeon), summing to 37 s.", "r²SCAN+SOC single point with band energies (60 atoms, 24 k-points, with a search for the band edges over many further k-points): 20 s on 16 vCPUs (Intel Xeon).", "Together these used 23 vCPU-minutes."]}}